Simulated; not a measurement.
{"formula": "Ba7Ru4O15Br2", "space_group": "R-3m", "property": "magnetic ground state among collinear orders", "method": {"name": "r²SCAN", "program": "dft", "known_error": "On oxides and halides that come out as metals without a U in our tests, it told rightly whether a magnet has a net moment or is an antiferromagnet in 25 of 44, and gave moments to 32 of 38 that have no magnetic order. Its competing phases and elements may have used any of our builds. Put on one zero, their energies agreed within 0.13 meV per atom in nine of ten, but about one magnetic run in fifty ended in another state."}, "notes": ["The moments are spins alone, and a site's is that within a sphere whose radius is about 0.4 of its atom's shortest bond. That holds only a third to three quarters of a 4d or 5d ion's spin.", "A label such as Ru1 counts that element's sites, in the structure's order.", "The polarisation is averaged over about 0.1 eV.", "Without a U, r²SCAN can turn an insulating oxide or halide with moments into a metal.", "r²SCAN can give a metal moments that are too large, or that the real one lacks, and can choose the wrong order."], "caution": "Some of these results are doubtful; see the notes after them.", "structure": {"cell": {"a": 5.816, "c": 52.951}, "sites": [["Ba", "3a", 0, 0, 0], ["Ba", "6c", 0, 0, 0.0814], ["Ba", "6c", 0, 0, 0.2089], ["Ba", "6c", 0, 0, 0.2876], ["Ru", "6c", 0, 0, 0.3535], ["Ru", "6c", 0, 0, 0.4047], ["O", "9e", 0.5, 0, 0], ["O", "18h", 0.1513, 0.8487, 0.6221], ["O", "18h", 0.1604, 0.8396, 0.4226], ["Br", "6c", 0, 0, 0.1439]], "relaxed_in": "r²SCAN", "starting_structure": "a measured one from the Crystallography Open Database"}, "values": {"magnetic_order": "ferrimagnetic", "kind_of_order_is_decided_in_this_method": false, "net_moment_μB_per_formula_unit": 2.0, "magnetisation_T": 0.045, "site_moments_μB": {"Ru1": -1.05, "Ru2": 1.4, "O1": -0.25, "O3": 0.21}, "spin_polarisation_at_fermi_level_percent": 100, "whole_band_gap_of_the_insulating_spin_eV": 0.88, "list_of_orders": [{"order": "spins opposed in all of the Ru1–Ru2 pairs at 2.73 Å, none of the Ru1–Ru1 pairs at 3.98 Å and all of the Ru2–Ru2 pairs at 10.06 Å", "energy_meV_per_magnetic_atom": -14.6}, {"order": "the ground state's order (spins opposed in all of the Ru1–Ru2 pairs at 2.73 Å, none of the Ru1–Ru1 pairs at 3.98 Å and none of the Ru2–Ru2 pairs at 10.06 Å)", "energy_meV_per_magnetic_atom": -13.7}, {"order": "spins opposed in half of the Ru1–Ru2 pairs at 2.73 Å, none of the Ru1–Ru1 pairs at 3.98 Å and all of the Ru2–Ru2 pairs at 10.06 Å", "energy_meV_per_magnetic_atom": -7.0}, {"order": "parallel spins", "energy_meV_per_magnetic_atom": 0}, {"order": "spins opposed in none of the Ru1–Ru2 pairs at 2.73 Å, all of the Ru1–Ru1 pairs at 3.98 Å and none of the Ru2–Ru2 pairs at 10.06 Å", "energy_meV_per_magnetic_atom": 101}]}, "ground_state": {"method": "r²SCAN", "program": "dft", "energy_above_hull_meV_per_atom": 0}, "notes_on_the_results": {"notes": ["By their coarse meshes of k-points, the list's energies can be several meV off.", "The magnetic order is undecided, since the lowest states are too close to rank with confidence. One of them has opposed spins and no net moment, and the values are for another. Spins are opposed in all of the Ru1–Ru2 pairs at 2.71 Å. The pairs that O bridges at over 140° are Ru–O–Ru at 3.98 Å (180°), all parallel.", "This is the lowest state found from 19 collinear starts. The list's distances and energies, per Ru, are from rougher runs with fewer k-points, on the structure relaxed from parallel spins. With the two compared states relaxed and with the full k-points, this state lies 15.9 meV per Ru below parallel spins. The list leaves out further states, from 0.0 up.", "The Ru ions lie on a symmetry axis and, by a rough count from the net moment, may have their d level partly filled, and no run started from a Jahn–Teller distortion that alternates from ion to ion. So r²SCAN could have missed a gap that needs such a distortion, or an order of the orbitals or charges.", "It is a half-metal, with its gap in the minority spin.", "The ground state leaves out spin–orbit coupling, which is strong on Ru, and can change or remove the moments, and with them the order and any gap."]}}